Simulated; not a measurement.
{"title": "Diffusion of Nb through Zr, by vacancies", "series": ["Guests in Zr, on the host's site", "Nb in elemental metals, on the host's site"], "method": "Plane-wave PAW DFT in our DFT code, in a neutral periodic cell of the ideal crystal, of fixed size, at 0 K, with no zero-point energy or spin–orbit coupling. The learned potential PET-MAD-S 1.6 proposed starting structures, and gives none of the values. r²SCAN relaxed them with quicker settings: a 2×2×2 k-mesh, a smearing of 0.2 eV, coarser grids, larger cores for a host's late metals, and plane waves that fade out around 390 eV. r²SCAN's energies are single points at those structures, on a 5×5×4 mesh (interpolated from a coarser one) with that cutoff at 390 eV and a search for lower electronic and magnetic states, and are extrapolated from a smearing of 0.1 eV to none. PBEsol, RPBE and optB86b-vdW gave single points on the coarse mesh, with spin only where r²SCAN has moments and with those structures stretched to each one's own lattice, and take r²SCAN's correction for the mesh.", "search": "The potential found 7 forms and tried 29 paths between them. r²SCAN then made 17 relaxations, screened the saddles that could matter by single points, and made 13 climbing-image elastic bands, from bent starts. No saddle's vibrations were calculated. The search allows one vacancy, within 5.8 Å of the guest, and at most one host atom on a wrong site, so it leaves out clusters of vacancies. This is diffusion through the perfect lattice, while in a real film grain boundaries are often much faster.", "definitions": "The migration barrier is the highest saddle of the lowest path found on which the guest can travel without end, over the defect's lowest form. The pair has to travel as a whole, so the vacancy must also get round the guest, or leave it and come back. A binding energy is positive where the two attract. The activation energies are the highest saddle over the lone guest on its site, with and without the cost of making the vacancy, and hold at low temperature while few guests are paired. But where a vacancy costs less than the binding energy, most guests on these sites are paired in equilibrium, so the one with equilibrium vacancies counts from the pair, and equals the migration barrier. Clusters aren't allowed for. A guest that prefers another sort of site has to pay that difference too. A removed host atom joins the host. A relaxation volume is by how much the defect would swell the crystal at a fixed shape (which the bulk modulus also assumes), and directions are on the conventional cell's three axes.", "known_errors": "Against measurements, the main method's activation energies were 7% off on average (0.23 eV, and at worst 32% too low, for Pt in Pt) for self-diffusion in 9 metals, and 6% off on average (0.22 eV, and at worst 17% too high, for Al in Zr) for 14 solutes in Ni, W, Ti and Zr. Differences between guests in one host were off by 0.28 eV, which is 74% of their mean size, and 10 of the 11 over 0.3 eV had the right sign. That misses our mark for the differences. The barrier wasn't checked apart from the other terms. In tests, a final mesh 1.6 times as dense moved 9 barriers by 0.01 eV on average (0.4% of their size, and 0.03 eV at most), and 21 vacancies' formation energies by 0.03 eV on average (1.4% of their size, and 0.13 eV at most). Cells of twice the size moved 14 barriers by 0.09 eV on average (3.0% of their size, and 0.39 eV at most), and 12 vacancies' formation energies by 0.07 eV on average (2.3% of their size, and 0.29 eV at most). VASP in our DFT code's place moved 7 barriers by 0.01 eV on average (0.3% of their size, and 0.02 eV at most), and 4 vacancies' formation energies by 0.01 eV on average (0.3% of their size, and 0.02 eV at most). The search can miss a lower path or form. Of 53 routes that a test searched again, twice as hard and with other potentials, 4 ended with a saddle or a resting form over 0.1 eV lower, and 2 with one that much higher, by up to 23% of the barrier. Binding energies are less sure in proportion. The denser mesh moved 7 of them by 0.03 eV on average (9% of their size, and 0.06 eV at most), and the larger cells moved 10 by 0.04 eV (10%, and 0.14 eV at most).", "host": {"name": "Zr", "structure": "hexagonal close-packed", "space_group": "P6_3/mmc (194)", "r²SCAN lattice constants, Å": [3.245, 3.245, 5.155], "r²SCAN bulk modulus, GPa": 95, "supercell": "96 sites, at least 12.98 Å from their images"}, "values": {"migration barrier, eV": {"r²SCAN": 0.74, "PBEsol": 0.6, "RPBE": 0.67, "optB86b-vdW": 0.61}, "vacancy's formation energy, eV": {"r²SCAN": 2.29, "PBEsol": 2.18, "RPBE": 2.05, "optB86b-vdW": 2.17}, "activation energy with equilibrium vacancies, eV": {"r²SCAN": 2.94, "PBEsol": 2.71, "RPBE": 2.65, "optB86b-vdW": 2.71}, "binding energy of the lowest pair, eV": {"r²SCAN": 0.1, "PBEsol": 0.07, "RPBE": 0.07, "optB86b-vdW": 0.07}, "activation energy at a fixed concentration of vacancies, eV": {"r²SCAN": 0.64, "PBEsol": 0.53, "RPBE": 0.59, "optB86b-vdW": 0.54}, "r²SCAN binding energy of a pair 5.16 Å apart, partly with the quicker settings, eV": 0.0, "the path's highest hop that moves the guest": {"in which": "the guest moves 1.76 Å", "its top over the lowest pair, eV": {"r²SCAN": 0.74, "PBEsol": 0.6, "RPBE": 0.67, "optB86b-vdW": 0.61}}, "directions": "That barrier is for travel within the (0 0 1) plane or any equivalent. A vacancy that goes further than 5.8 Å from the guest wasn't tried, and might open more directions at that barrier.", "migration barrier in all three dimensions (an upper bound), eV": {"r²SCAN": 0.86, "PBEsol": 0.76, "RPBE": 0.77, "optB86b-vdW": 0.76}, "agreement": "r²SCAN, PBEsol, RPBE and optB86b-vdW put the migration barrier from 0.60 to 0.74 eV, a spread of 19% of r²SCAN's value."}, "rates": {"about": "Each is log₁₀ of a rate in s⁻¹, as ν exp(−E/kT) with that functional's energy. ν is 3.6 THz, the frequency in a sine-shaped well of the limiting hop's r²SCAN height, length and mass. That leaves out the entropy and the number of equivalent hops, which can add two or more decades, and an error of 0.1 eV is 0.75 decades at 400 °C.", "one pair's passages over the highest saddle": {"100 °C": {"r²SCAN": 2.5, "PBEsol": 4.4, "RPBE": 3.5, "optB86b-vdW": 4.3}, "400 °C": {"r²SCAN": 7.0, "PBEsol": 8.0, "RPBE": 7.6, "optB86b-vdW": 8.0}, "800 °C": {"r²SCAN": 9.1, "PBEsol": 9.7, "RPBE": 9.4, "optB86b-vdW": 9.7}}, "one guest atom's, with equilibrium vacancies": {"100 °C": {"r²SCAN": -27.1, "PBEsol": -24.1, "RPBE": -23.2, "optB86b-vdW": -24.0}, "400 °C": {"r²SCAN": -9.4, "PBEsol": -7.7, "RPBE": -7.3, "optB86b-vdW": -7.7}, "800 °C": {"r²SCAN": -1.2, "PBEsol": -0.2, "RPBE": 0.1, "optB86b-vdW": -0.2}}}, "the lowest form, in r²SCAN": {"form": "The guest is on a site of Zr, 0.1 Å from its centre. Empty site: Zr (3.3 Å from the guest).", "guest's nearest atoms' distances, Å": {"Zr": [3.11, 3.11, 3.11, 3.12, 3.12, 3.13, 3.14, 3.15, 3.15, 3.16, 3.3]}, "guest's moment, μB": 0.0, "relaxation volume, Å³": -15.9, "atoms around the guest (x y z from it, Å)": "Zr 1.68 2.62 0.00; Zr -1.49 -0.94 2.56; Zr -1.49 -0.94 -2.56; Zr 1.69 -0.90 2.46; Zr 1.69 -0.90 -2.46; Zr -3.13 -0.01 0.00; Zr -1.51 2.75 0.00; Zr 0.10 1.81 2.58; Zr 0.10 1.81 -2.58; Zr -1.48 -2.80 0.00; Zr 1.75 -2.80 0.00"}, "the highest saddle, in r²SCAN": {"on a hop in which": "the guest moves 1.76 Å", "guest's nearest atoms' distances, Å": {"Zr": [2.72, 2.99, 2.99, 3.04, 3.04, 3.22]}, "guest's moment, μB": 0.0, "relaxation volume, Å³": -17.9, "atoms around the guest (x y z from it, Å)": "Zr 0.56 2.66 0.00; Zr 0.62 -1.39 2.58; Zr 0.62 -1.39 -2.58; Zr -0.99 1.44 2.49; Zr -0.99 1.44 -2.49; Zr 0.62 -3.16 0.00; Zr -2.65 2.37 0.00; Zr 2.19 1.45 2.47"}, "path": {"about": "Energies here are r²SCAN's with the quicker settings, over form A, which is the lowest with the final ones. These hops can be repeated without end, and each round advances the guest by 2.81 Å along [1 -1 0] on average.", "forms": {"A": {"energy, eV": 0.0, "form": "The guest is on a site of Zr, 0.1 Å from its centre. Empty site: Zr (3.3 Å from the guest)."}, "B": {"energy, eV": 0.68, "form": "The guest lies off the sites, 1.67 Å from the nearest. Empty sites: Zr (1.7 Å from the guest), Zr (1.7 Å from the guest)."}, "C": {"energy, eV": 0.07, "form": "The guest is on a site of Zr, 0.1 Å from its centre. Empty site: Zr (3.3 Å from the guest)."}}, "hops": [{"from": "A", "to": "B", "in which": "the guest moves 1.76 Å", "top, eV": 0.75}, {"from": "B", "to": "A", "in which": "the guest moves 1.76 Å", "top, eV": 0.75}, {"from": "A", "to": "C", "in which": "an atom of Zr moves 2.97 Å", "top, eV": 0.47}, {"from": "C", "to": "A", "in which": "an atom of Zr moves 2.97 Å", "top, eV": 0.47}, {"from": "A", "to": "A", "in which": "an atom of Zr moves 3.0 Å", "top, eV": 0.34}]}, "run_times": ["r²SCAN relaxation of the perfect supercell, in our DFT code (96 atoms): 91 s on 16 vCPUs (AMD EPYC).", "r²SCAN single points at the full cutoff, on the fine mesh with a search for lower electronic states, and on the coarse mesh, in our DFT code, 2 runs (95 to 96 atoms): 557 to 639 s each on 16 vCPUs (AMD EPYC).", "single points in PBEsol, RPBE, optB86b-vdW, in our DFT code, 4 runs (95 to 96 atoms): 147 to 901 s each on 8 vCPUs (AMD EPYC).", "relaxations of a reference crystal or molecule in each functional, in our DFT code, 4 runs (1 to 2 atoms): 5 to 13 s each on 8 vCPUs (AMD EPYC).", "a search for forms and paths with the learned potential PET-MAD-S 1.6, which only proposes structures (95 atoms): 241 s on 8 vCPUs (AMD EPYC).", "a stretch of the search for the lowest path, which is many r²SCAN relaxations and elastic bands, in our DFT code, 3 runs (95 atoms): 2 to 6,324 s each on 16 vCPUs (AMD EPYC).", "r²SCAN single points at the full cutoff, on the fine mesh with a search for lower electronic states, and on the coarse mesh, in our DFT code, 6 runs (95 to 96 atoms): 36 to 58 s each on one H100.", "a search for single sites' forms with the learned potential PET-MAD-S 1.6, which only proposes structures, 2 runs (95 to 96 atoms): 63 to 129 s each on 4 vCPUs (AMD EPYC).", "r²SCAN relaxations of one site, in our DFT code, 2 runs (95 to 96 atoms): 86 to 212 s each on 8 vCPUs (AMD EPYC)."]}